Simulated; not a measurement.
{"step": "TiF* + H* → Ti* + HF*", "face": "Ti₅Si₃(0001)", "about": "Part of a network of reactions for the thermal atomic layer deposition of Ti5Si3 on itself. The slab was cut from the crystal at rev-vdW-DF2's lattice (a = 7.444, c = 5.105 Å), and is 7.7 Å thick, with its lowest 53% of atoms held and Si and Ti outermost. In rev-vdW-DF2 it had the lowest surface energy of 13 endings of 3 low-index faces that aren't polar, each in its smallest cell, at chemical potentials midway between those of the film's equilibria with its two neighbouring solids. It's a magnet in rev-vdW-DF2, with up to 0.3 μB on an atom, and the learned potentials that proposed its structures take no spin. In rev-vdW-DF2's tests of this slab with Cl, CO and an adatom, a finer k-mesh than the energies' moved an energy of adsorption by up to 0.005 eV (0.2%), and more held layers by 0.08 eV (3.8%), where the percentages are of those energies' mean size. The moments lie in the slab's held underside, and the calculated crystal has none. They vary by a few μB a cell with the method and the k-mesh, at little cost in energy. r²SCAN+rVV10 would make the clean slab a stronger magnet, and 10 meV an atom lower than without spin, but that state isn't used.", "method": "Plane-wave PAW DFT in our DFT code. rev-vdW-DF2 made the structures and vibrations, from starts that learned potentials proposed, and r²SCAN+rVV10, optB88-vdW and RPBE are single points on those structures. optB88-vdW is close kin to rev-vdW-DF2, so their agreement shows little, and RPBE has no dispersion, so it binds large fragments too weakly. A star marks what is adsorbed. Each fragment is alone in its cell on a clean face, where a film that grows is crowded and rough. Energies are electronic, with no zero-point energy unless they say so. The slab is Ti54Si36, with its lowest 48 atoms held, in a cell of 1.44 nm² by 22.5 Å, with a dipole correction. Its k-mesh is 2×2 shifted for structures and 3×3 shifted for energies, which are extrapolated from a Gaussian smearing of 0.2 eV. Each energy had a search for lower electronic states. rev-vdW-DF2's also tested for a magnet, and the other methods have spin only where it found one. Wavenumbers are with the slab held still, so by the reduced mass the stretch of a bond to one of its atoms is too low, by up to about half where that atom is much the lighter. Reactants and products are each at their lowest found, and apart, from runs that aren't among those timed here. Atoms count as bonded within 1.22 times the sum of their covalent radii plus 0.1 Å, and hollows of different stacking aren't told apart.", "search": "The learned potential PET-MAD began 18 scans and 40 guesses with the bonds half made, and refined the lowest, which it also tried at 24 other places. Another learned potential climbed from 32 copies of the lowest tops. DFT tried 2 of the lowest paths, and a lower one may exist. Moves between sites and conformers are taken to be faster than the step. One calculator jumped between all these structures, which is the likely cause of any warning on its trajectory's energy.", "known_errors": ["Against 15 barriers of small molecules on Ru, Rh, Ir and NiAl, derived from measurements (three are those of functionals that match molecular beams, one of them RPBE), the mean absolute error was 0.41 eV (46% of the mean size) in rev-vdW-DF2, 0.50 (55%) in r²SCAN+rVV10, 0.35 (39%) in optB88-vdW and 0.16 (18%) in RPBE. On average rev-vdW-DF2 put the 7 from the gas 0.56 eV (77%) too low, the 5 splittings on the surface 0.29 eV (31%) too low and the 3 recombinations 0.28 eV (22%) too high. In rev-vdW-DF2, 29 differences between them of over 0.2 eV (0.87 on average) were 58% off, and 86% had the right sign. So rev-vdW-DF2 missed our pass mark (0.2 eV and 25%, with differences under 50% off and 85% right in sign). RPBE met it. Trends between faces are barely tested. No measured case had a halogen, a precursor or a large ligand, or was on Mo or a silicide.", "In all 26 whole reactions that were checked against tabulated enthalpies (of metal halides, carbonyls and RuO₄), all four methods put the way from the gaseous precursor to the film too far uphill, by a mean 1.6 to 1.9 eV a molecule (47% to 57% of the mean size). Their spread doesn't show this error, and how it's shared among the steps is unknown.", "A random 162 steps were searched again on PET-MAD alone, about three times as hard and from another seed. In rev-vdW-DF2 its top was over 0.1 eV lower (about 14% of a typical barrier) in 24, and that much higher in 11. Only 10 of the lower ones were converged saddles that lead to the products, and those were at most 0.5 eV lower.", "As a test of the program alone, VASP made r²SCAN+rVV10 single points on the same structures for 1099 steps of smaller fragments without spin. Its barriers differed from our DFT code's by a mean 0.004 eV (0.6% of their mean size), and by at most 0.03."], "outcome": "The top is a saddle that was converged on DFT's forces, with a negative curvature along its mode. DFT relaxations from its two sides gave the structures before and after it. Those could stop at 0.05 eV/Å, so either may be a shelf and no true minimum.", "top_above_the_reactants_eV": {"rev-vdW-DF2": 3.15, "r²SCAN+rVV10": 3.36, "optB88-vdW": 3.2, "RPBE": 2.97, "range": "0.39 eV, 12% of their mean size (0.21 eV without RPBE)"}, "reaction_energy_eV": {"rev-vdW-DF2": 3.1, "r²SCAN+rVV10": 3.3, "optB88-vdW": 3.15, "RPBE": 2.88, "range": "0.42 eV, 14% of their mean size (0.20 eV without RPBE)", "signs": "agree"}, "rates": {"about": "By transition-state theory, at kT/h over the highest in free energy of the top and the two sides, with no tunnelling, diffusion or count of equivalent paths. Where two fragments meet, a constant is per site, and is to be multiplied by both coverages. The adsorbate's atoms vibrate harmonically on a rigid slab, with imaginary modes and those under 50 cm⁻¹ raised to that, which understates the entropy of what is loosely bound.", "°C": [200, 300, 400], "forward": {"rev-vdW-DF2_zero_point_change_to_the_top_eV": -0.08, "rev-vdW-DF2_prefactor_over_the_top_at_300_°C_per_s": "2.9e+13", "log10_rate_constant_per_s": {"rev-vdW-DF2": [-19.5, -13.6, -9.5], "r²SCAN+rVV10": [-21.6, -15.4, -11.1], "optB88-vdW": [-20.1, -14.0, -9.8], "RPBE": [-17.5, -12.0, -8.1], "range": [4.1, 3.4, 3.0], "range_without_RPBE": [2.1, 1.8, 1.6]}}, "backward": {"rev-vdW-DF2_zero_point_change_to_the_top_eV": -0.1, "rev-vdW-DF2_prefactor_over_the_top_at_300_°C_per_s": "4.7e+12", "log10_rate_constant_per_s": {"rev-vdW-DF2": [13.0, 13.1, 13.0], "r²SCAN+rVV10": [12.9, 12.9, 12.9], "optB88-vdW": [13.0, 13.1, 13.1], "RPBE": [12.7, 12.8, 12.8], "range": [0.3, 0.3, 0.3], "range_without_RPBE": [0.1, 0.2, 0.2]}}}, "in_rev-vdW-DF2": {"apart": {"TiF*": "Ti to 3 Si and 4 Ti; F to 1 Ti", "H*": "H to 3 Ti", "Ti*": "Ti to 3 Si and 4 Ti", "HF*": "F to 1 Ti"}, "along_the_path": {"before": {"eV_against_the_top_on_the_structures_mesh": -3.12, "parting_Ti1–F2_Å": 1.99, "forming_F2–H3_Å": 2.9, "bonded": "Ti to 3 Si and 4 Ti; F to 1 Ti; H to 3 Ti"}, "top": {"eV_against_the_top_on_the_structures_mesh": 0.0, "parting_Ti1–F2_Å": 3.27, "forming_F2–H3_Å": 1.11, "bonded": "Ti to 3 Si and 4 Ti; F to 1 Ti; H to 1 Ti"}, "after": {"eV_against_the_top_on_the_structures_mesh": -0.01, "parting_Ti1–F2_Å": 3.26, "forming_F2–H3_Å": 1.02, "bonded": "Ti to 3 Si and 4 Ti; F to 1 Ti"}}, "at_the_top": {"bonds_to_the_slab_Å": {"Ti1–Ti(s)": [2.49, 3.06, 3.18, 3.18], "Ti1–Si(s)": [2.58, 2.58, 2.59], "F2–Ti(s)": [2.18], "H3–Ti(s)": [2.11]}, "own_bonds_Å": {"F2–H3": 1.11}, "bader_charge_e": 0.53, "bader_charges_e": {"Ti1": 0.9, "F2": -0.73, "H3": 0.37}, "work_function_eV": {"clean": 4.54, "with_it": 4.26}, "d_band_centre_of_the_bonded_atoms_when_clean_eV": 1.02, "moment_of_the_cell_μB": {"clean": 2.07, "with_it": 5.08}, "largest_move_of_a_slab_atom_Å": 0.14, "wavenumbers_cm-1": "473i 75 166 169 175 228 436 503 1380", "structure_Å": "Ti1 0.00 0.00 1.21; F2 -2.43 2.01 2.06; H3 -3.32 2.42 1.53; Ti(s) 0.03 -0.03 -1.28; Ti(s) -2.11 1.81 -0.09; Ti(s) 2.70 0.91 -0.20; Ti(s) -0.49 -2.80 -0.22; Si(s) -2.12 -0.87 0.01; Si(s) 0.41 2.25 0.01; Si(s) 1.81 -1.46 0.09"}}, "doubts": ["Some of these results are doubtful; see the notes after them."], "notes_on_the_results": {"doubts": ["TiF* has no spin in r²SCAN+rVV10, which would make the slab a stronger magnet. Its energy includes rev-vdW-DF2's change with spin less the clean slab's, of -0.07 eV.", "H* has no spin in r²SCAN+rVV10, which would make the slab a stronger magnet. Its energy includes rev-vdW-DF2's change with spin less the clean slab's, of -0.03 eV.", "H* had the program's warning on its electronic state: changed order, unconfirmed state.", "Ti* has no spin in r²SCAN+rVV10, which would make the slab a stronger magnet. Its energy includes rev-vdW-DF2's change with spin less the clean slab's, of -0.09 eV.", "HF* has no spin in r²SCAN+rVV10, which would make the slab a stronger magnet. Its energy includes rev-vdW-DF2's change with spin less the clean slab's, of -0.01 eV.", "HF* had the program's warning on its electronic state: unconfirmed state.", "The top has no spin in r²SCAN+rVV10, which would make the slab a stronger magnet. Its energy includes rev-vdW-DF2's change with spin less the clean slab's, of -0.06 eV."]}, "run_times": ["a search for a fragment's poses with the learned potential PET-MAD (92 atoms): 161 s on 16 vCPUs (AMD EPYC).", "a search for a step's saddles with the learned potential PET-MAD (93 atoms): 2,608 s on 16 vCPUs (AMD EPYC).", "rev-vdW-DF2 search for a saddle and its ends in our DFT code, with the learned potential PET-MAD choosing the steps (93 atoms): 3,246 s on 16 vCPUs (Intel Xeon).", "rev-vdW-DF2 relaxation of a slab in our DFT code (90 atoms): 360 s on 16 vCPUs (AMD EPYC).", "rev-vdW-DF2 single point on a slab in our DFT code, with a search for lower electronic states, 5 runs (90 to 93 atoms): 61 to 2,087 s each on 16 vCPUs (AMD EPYC, Intel Xeon).", "r²SCAN+rVV10 single point on a slab in our DFT code, with a search for lower electronic states, 2 runs (90 to 93 atoms): 187 to 285 s each on 16 vCPUs (AMD EPYC, Intel Xeon).", "optB88-vdW single point on a slab in our DFT code, with a search for lower electronic states, 2 runs (90 to 93 atoms): 1,222 to 1,603 s each on 16 vCPUs (Intel Xeon).", "RPBE single point on a slab in our DFT code, with a search for lower electronic states, 2 runs (90 to 93 atoms): 373 to 799 s each on 16 vCPUs (AMD EPYC).", "searches for saddles and their ends with a learned potential, and not DFT (93 atoms): 37 s on one shared H100.", "rev-vdW-DF2 force constants of an adsorbate by finite differences in our DFT code (93 atoms): 583 s on 16 vCPUs (AMD EPYC)."]}